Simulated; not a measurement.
{"formula": "Tl2WBr6", "space_group": "I4/m", "property": "magnetic ordering temperature, exchange couplings and magnons", "method": {"name": "r²SCAN+U+rVV10 (U = 3 eV on W) fit to collinear orders' energies, with a classical Monte Carlo", "program": "The DFT code and UppASD 6.0.2", "known_error": "On oxides and fluorides with a U it was mostly too low, and came within a quarter of the measured ordering temperature for 7 of 9 in our first test but only 1 of 11 in a second, where it gave 0.1 to 2 times the measured one, and it was far too high for a ferromagnetic iodide."}, "notes": ["The couplings are from the energies of collinear orders, with the relaxed crystal held. 10 runs were made, in cells of up to 36 atoms. The k-meshes have 12 to 24 points.", "The Curie–Weiss temperature is much rougher than an ordering temperature, and can have the wrong sign where couplings compete.", "A coupling's neighbours are the number of such pairs that an atom of its first site has, on average.", "With the same couplings, quantum spins S would have mean-field and Curie–Weiss temperatures (S + 1)/S times as large as these classical ones.", "With a U the couplings and magnons may still be too strong. Classical spins order too low, which can hide that in the temperature.", "The values leave out spin–orbit coupling.", "The remaining notes are on the crystal's structure and ground state.", "The magnetic orders were compared without spin–orbit coupling, which is strong on W, and can change which is lowest.", "r²SCAN+U+rVV10 can choose the wrong magnetic order, or give one to a crystal that really has none."], "caution": "Some of these results are doubtful; see the notes after them.", "structure": {"cell": {"a": 7.025, "c": 11.092}, "sites": [["Tl", "4d", 0, 0.5, 0.25], ["W", "2a", 0, 0, 0], ["Br", "4e", 0, 0, 0.2341], ["Br", "8h", 0.1999, 0.2994, 0]], "relaxed_in": "r²SCAN+U+rVV10 (U = 3 eV on W)", "starting_structure": "a calculated one, made by putting other elements into a structure from the Materials Project or the Crystallography Open Database and relaxing it with the learned potential PET-OMat"}, "values": {"neel_temperature_K": 3.4, "mean_field_temperature_K": 8.7, "curie_weiss_temperature_K": -22, "model_keeps_the_order": true, "magnon_bandwidth_meV": 4.0, "fastest_magnon_speed_km_per_s": 3.0, "mean_spins_with_what_they_induce_μB": {"W": 2.0}, "chief_couplings": [{"pair": "W–W", "distance_Å": 7.02, "neighbours": 4, "spins": "opposed", "J_meV": -0.57}, {"pair": "W–W", "distance_Å": 7.45, "neighbours": 8, "spins": "half opposed", "J_meV": -0.44}]}, "ground_state": {"method": "r²SCAN+U+rVV10", "program": "dft", "energy_above_hull_meV_per_atom": 0, "magnetic_order": "antiferromagnetic"}, "notes_on_the_results": {"notes": ["They are fitted to E = −Σ J e·e over pairs of unit vectors, so a positive J favours parallel spins. There are 2 couplings, out to 7.4 Å, which take in those of longer bonds. The fit misses the energies by 0.02 meV per spin, where those energies span 4.0 meV per spin.", "All of one atom's couplings add up to: W +2.26 meV. In such a sum each counts as positive where it favours this order. In the model, parallel spins lie 4.0 meV per spin above this order, with the structure held.", "In the model this order is stable against every small turn, so no spiral, canting or other order lies lower.", "In one direction its order has next to no stiffness, since its layers or chains are hardly coupled or since couplings cancel, and a lone layer or chain of such spins never quite orders. So the Monte Carlo's figure is only an estimate: the temperature at which the order spreads across the finite sample that was simulated, or across one of its layers. Whether and where the real crystal orders would depend on its anisotropy and on quantum fluctuations, which are left out. Couplings that oppose this order cancel 44% of those that favour it. The Monte Carlo's figure is sensitive to errors in that share.", "The magnons are from linear spin-wave theory without anisotropy. The long waves' speed in the slowest direction couldn't be settled.", "The remaining notes are on the crystal's structure and ground state.", "The gap in r²SCAN+U+rVV10 may be too narrow, but a U on Mo or W can also open a gap in a crystal that is really a metal."]}, "run_times": {"this_property": ["r²SCAN+U+rVV10 single point, 8 runs (spin-polarised): from 9 s (18 atoms, 18 k-points) to 30 s (36 atoms, 12 k-points) on 16 vCPUs (Intel Xeon), summing to 2.9 min.", "r²SCAN+U+rVV10 single point, 2 runs (18 atoms, 16 k-points, spin-polarised): 17 to 20 s each on 4 vCPUs (Intel Xeon).", "UppASD, classical Heisenberg Monte Carlo temperature scan with the model's ground state and spin waves (2 spins and 12 couplings per cell, supercells of some thousands of spins): 21 s on 16 vCPUs (AMD EPYC).", "Together these used 55 vCPU-minutes."]}}